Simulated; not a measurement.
{"formula": "CaMg30NiO32", "space_group": "P4/mmm", "property": "orbital make-up of the electronic states", "method": {"name": "r²SCAN+U (U = 2.4 eV on Ni), with Löwdin's projections of the states", "program": "our DFT code", "known_error": "In our tests on eleven compounds of Cr to Ni, VASP's U, which acts on other orbitals than our DFT code's, gave the d states 1 to 9 points more of the valence edge, in one made the lowest empty state another band's, and moved the d states' centre up by up to 0.4 eV and the anion's p down by up to 0.6 in the five where those were compared, while another choice of orbitals often changes a share by 10 to 60% of itself."}, "notes": ["Our DFT code projects the states on free atoms' orbitals, made orthogonal by Löwdin's method, and our own script averages over energy, so counts and shares are approximate.", "A shell's centre is the mean energy of the middle 80% of its filled states, over all its element's atoms, and its marks are the means around their 10% and 90% points. Its count includes its share of the bonds, so a formally empty shell has one too.", "What a shell has below the lowest energy that is counted, as in the 2s bands of N, O and F, is left out, so its count can be short.", "Energies are from the valence-band top, and states are counted down to −12 eV. A shell may have gaps between its marks, so its centre is a mean and needn't be a level. Weight in a distant band can pull a mark far out, and the centre too.", "The U lowers the filled states of the shell that it acts on and raises the empty ones, so these figures depend on its size.", "The shares of the highest filled and the lowest empty state are means over any states that are degenerate with them. Those within 0.3 eV can differ, since a flatter band nearby can outweigh that state.", "The rest of the states lies in shells that aren't named, such as most elements' outer s, or in no orbital, as between the atoms. Most metals' empty p shells aren't projected on, so their neighbours' counts and shares take in part of that weight.", "The empty d shell of Ca is projected on for the shares, and not for the counts.", "The d shell of Ca is wide enough to take in part of the neighbours' states, so its weight in the filled states can be too high.", "The remaining notes are on the crystal's structure and ground state.", "In our tests on oxides of divalent Mn or Ni, the gap in r²SCAN with a U was mostly too narrow, by up to 1.8 eV.", "r²SCAN+U can choose the wrong magnetic order, or give one to a crystal that really has none."], "caution": "The crystal's structure or ground state is in some doubt; see the notes after the results.", "structure": {"cell": {"a": 8.453, "c": 8.453}, "sites": [["Ca", "1a", 0, 0, 0], ["Mg", "1b", 0, 0, 0.5], ["Mg", "1d", 0.5, 0.5, 0.5], ["Mg", "2e", 0, 0.5, 0.5], ["Mg", "2f", 0, 0.5, 0], ["Mg", "4j", 0.2536, 0.2536, 0], ["Mg", "4k", 0.2504, 0.2504, 0.5], ["Mg", "8s", 0.2531, 0, 0.2529], ["Mg", "8t", 0.2509, 0.5, 0.2498], ["Ni", "1c", 0.5, 0.5, 0], ["O", "2g", 0, 0, 0.2626], ["O", "2h", 0.5, 0.5, 0.2516], ["O", "4i", 0, 0.5, 0.252], ["O", "4l", 0.2628, 0, 0], ["O", "4m", 0.2522, 0, 0.5], ["O", "4n", 0.251, 0.5, 0], ["O", "4o", 0.2508, 0.5, 0.5], ["O", "8r", 0.2502, 0.2502, 0.2497]], "relaxed_in": "r²SCAN+U (U = 2.4 eV on Ni)", "starting_structure": "a calculated one from the Materials Project"}, "values": {"filled_shells": {"Ni 3d": {"electrons_per_atom": 8.2, "centre_eV": -2.47, "lower_mark_eV": -4.9, "upper_mark_eV": -0.6}, "O 2p": {"electrons_per_atom": 5.5, "centre_eV": -2.24, "lower_mark_eV": -4.2, "upper_mark_eV": -0.9}}, "shares_within_0.3_eV_of_the_valence_band_top_percent": {"O 2p": 76, "Ni 3d": 21, "the rest": 3}, "shares_within_0.3_eV_of_the_conduction_band_bottom_percent": {"Ni 3d": 83, "O 2p": 13, "the rest": 4}, "shares_of_the_highest_filled_state_percent": {"O 2p": 78, "Ni 3d": 20, "the rest": 2}, "shares_of_the_lowest_empty_state_percent": {"Ni 3d": 83, "O 2p": 12, "the rest": 5}, "other_spins_edge_below_the_valence_band_top_eV": 0.44, "other_spins_edge_above_the_conduction_band_bottom_eV": 0.76, "top_and_bottom_have_opposite_spins": true}, "ground_state": {"method": "r²SCAN+U", "program": "our DFT code", "energy_above_hull_meV_per_atom": 17, "magnetic_order": "ferromagnetic", "kind_of_order_is_decided_in_this_method": false}, "notes_on_the_results": {"notes": ["The remaining notes are on the crystal's structure and ground state.", "The magnetic order is undecided, since the lowest states are too close to rank with confidence. The spins lie 8.5 Å or more apart and hardly couple, so they would be paramagnetic at all but the lowest temperatures.", "The gap depends on the order: in r²SCAN+U and on the same k-points, another state, with opposed spins and no net moment, has a gap that is 0.06 eV wider."]}, "run_times": {"this_property": ["Our DFT code, r²SCAN+U single point with density of states, 2 runs (64 atoms, 3×3×3 k-mesh, 7×7×7 k-mesh for the density of states, spin-polarised): 4.0 to 5.1 min each on 16 vCPUs (Intel Xeon).", "Of these, the runs added for the analysis of the shells (methods run: r²SCAN+U) used 81 vCPU-minutes.", "Of these, the runs added for the analysis of the band edges (methods run: r²SCAN+U) used 65 vCPU-minutes.", "A calculation may also rest on runs that weren't added for it."]}}